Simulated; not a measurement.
{"formula": "CaInGaF6", "space_group": "P312", "property": "Pockels effect", "method": {"name": "r²SCAN perturbation theory for χ⁽²⁾, the Raman tensors, the Born charges and the vibrations at Γ, in a clamped cell at 0 K and at low optical frequency", "program": "The DFT code, with our own scripts for combining those by Veithen, Gonze and Ghosez's formula", "known_error": "In our tests on ten bulk crystals with gaps over 1.5 eV in r²SCAN, a main entry was typically 16% from the measured one and 0.6 to 1.3 times it, but three or four times off against films of AlN and GaN, and other entries were rougher."}, "notes": ["r is in Voigt's notation, with x along a and z along c. Symmetry gives the entries that aren't listed, and all change sign in the inverted crystal.", "Each largest value is over all polarisations of the light and directions of the field. The field's sense, which isn't given, is the one that makes r positive, and its parts' signs follow that.", "A field E changes the refractive index n by −n³rE/2.", "A direction in square brackets is a lattice vector's.", "The remaining notes are on the crystal's structure and ground state.", "The gap of a halide in r²SCAN is typically 25 to 35% too narrow, by our tests."], "structure": {"cell": {"a": 5.667, "c": 5.632}, "sites": [["Ca", "1a", 0, 0, 0], ["In", "1d", "1/3", "2/3", 0.5], ["Ga", "1e", "2/3", "1/3", 0], ["F", "6l", 0.3794, 0.0661, 0.8098]], "relaxed_in": "r²SCAN", "starting_structure": "a calculated one from the Alexandria database"}, "values": {"largest_r_pm_per_V": 2.34, "largest_n3r_pm_per_V": 8.82, "largest_n3r_over_the_permittivity_along_the_field_pm_per_V": 0.83, "of_the_largest_r": {"light_polarised": "at θ = 57° from z and φ = 60° from x", "field": "along [1 −1 0]", "electrons_part_pm_per_V": 0.11, "ions_part_pm_per_V": 2.24, "clamped_permittivity_along_the_field": 10.6, "vibrations_that_give_most": [{"frequency_cm-1": 53, "part_pm_per_V": 1.99, "kinetic_energy": "65% on In and 21% on F"}, {"frequency_cm-1": 257, "part_pm_per_V": 0.46, "kinetic_energy": "64% on F and 32% on Ca"}]}, "r_pm_per_V": {"r41": 1.51, "r22": -1.37}, "electrons_parts_pm_per_V": {"r41": 0.0, "r22": -0.15}, "ions_parts_pm_per_V": {"r41": 1.51, "r22": -1.22}, "refractive_indices_for_light_polarised": {"across c": 1.557, "along c": 1.551}}, "ground_state": {"method": "r²SCAN", "program": "dft", "energy_above_hull_meV_per_atom": 69, "magnetic_order": "none"}, "notes_on_the_results": {"notes": ["The electrons' response keeps r²SCAN's own gap, which is about 4.4 eV on its k-mesh, though a mesh can miss the band edges. The cell is clamped, as above its acoustic resonances, so the part that a piezoelectric strain adds is left out.", "The product n³r is largest for about the same light and field as r.", "The ratio of n³r to the clamped permittivity along the field is largest for about the same light and field as r."]}, "run_times": {"this_property": ["r²SCAN DFPT Raman tensors and χ⁽²⁾ with their ground state (9 atoms, 3×3×3 k-mesh, 4×4×4 k-mesh for the density and further k-points of its own for the field's response): 31 s on 16 vCPUs (Intel Xeon).", "r²SCAN DFPT Γ-point phonons, permittivity and Born charges with their ground state (9 atoms, 4×4×4 k-mesh, further k-points of its own for the field's response): 9 s on 16 vCPUs (AMD EPYC).", "Together these used 11 vCPU-minutes."]}}